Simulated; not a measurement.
{"formula": "BaPuTi2O6", "space_group": "Pmmm", "property": "band gap", "method": {"name": "HSE06, without phonons or spin–orbit coupling", "program": "dft"}, "notes": ["HSE06 exaggerates a metal's splitting of the spins, and can make a half-metal of one that really has no such gap, or no moments.", "The calculation keeps the crystal's symmetry, so it could miss a gap that needs orbitals or charges to order, or atoms to pair.", "The remaining notes are on the crystal's structure and ground state.", "A partly filled 5f shell has several states in r²SCAN, and a calculation can end in one that is up to 0.1 eV per atom above the lowest, with another gap and another ranking of the magnetic orders. An order of the 5f electrons can distort a crystal far more here than it really does: in our tests it strained a cubic one by 3.5%.", "r²SCAN puts the filled 5f levels of plutonium too high and the empty ones too low, which can close a gap, and then makes its magnetic order unreliable.", "r²SCAN+U can choose the wrong magnetic order, or give one to a crystal that really has none."], "caution": "Some of these results are doubtful; see the notes after them.", "structure": {"cell": {"a": 3.967, "b": 7.894, "c": 7.905}, "sites": [["Ba", "1a", 0, 0, 0], ["Ba", "1c", 0, 0, 0.5], ["Pu", "1e", 0, 0.5, 0], ["Pu", "1g", 0, 0.5, 0.5], ["Ti", "4v", 0.5, 0.2543, 0.2468], ["O", "2o", 0.5, 0.2387, 0], ["O", "2p", 0.5, 0.2992, 0.5], ["O", "2s", 0.5, 0, 0.2672], ["O", "2t", 0.5, 0.5, 0.2067], ["O", "4u", 0, 0.2697, 0.2527]], "relaxed_in": "r²SCAN+U (U = 1.4 eV on Ti)", "starting_structure": "a calculated one from the Open Quantum Materials Database"}, "values": {"band_gap_eV": 0.0, "gap_of_one_spin_eV": 4.56, "sizes_of_the_largest_moments_within_atomic_spheres_μB": {"Pu": 4.66, "Ti": 0.34}}, "ground_state": {"method": "r²SCAN+U", "program": "dft", "energy_above_hull_meV_per_atom": 13, "band_gap_eV": 0.0, "band_gap_with_spin_orbit_eV": 0.0, "magnetic_order": "ferromagnetic", "kind_of_order_is_decided_in_this_method": false}, "notes_on_the_results": {"notes": ["It is a half-metal in HSE06: the minority spin has a gap of 4.56 eV, with the Fermi level about 4.5 eV above the gap's lower edge.", "In r²SCAN+U it is a half-metal too.", "The remaining notes are on the crystal's structure and ground state.", "The crystal's relaxation began in space group P4/mmm with 10 atoms in the primitive cell, and didn't keep that symmetry.", "The ground state's moments on plutonium are the spins alone, without the orbital moments that spin–orbit coupling brings. The real moments on plutonium, and their order, may be quite different, or they may vanish.", "The magnetic order is undecided, since an order that lay near or below parallel spins in rougher runs has no final run on this structure.", "The crystal comes out as a metal with its U, which suits insulators: a U favours moments, and an order of charges or orbitals that would open a gap can be missed."], "on_the_method": {"known_error": "In our tests HSE06 and r²SCAN disagreed on which magnets are half-metals, as on Co₂MnSi and Co₂FeSi, and we have no test of one spin's gap against measurement."}}, "run_times": {"this_property": ["HSE06 single point with band energies, 2 runs (20 atoms, 72 k-points, bands at 11 k-points, spin-polarised): 26 to 34 min each on 16 vCPUs (Intel Xeon).", "PBEsol+U single point, 3 runs (20 atoms, 12 k-points, spin-polarised): 53 s to 4.1 min each on 4 vCPUs (Intel Xeon), summing to 6.0 min.", "PBEsol+U search for the lowest filling of the orbitals (20 atoms, 12 k-points, spin-polarised, light settings): 25 min on 4 vCPUs (Intel Xeon).", "Together these used 18 vCPU-hours."]}}